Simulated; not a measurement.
{"material": "amorphous SnO₂", "defect": "Mn in place of Sn", "method": "These results are calculated by density functional theory, in the hybrid HSE06 unless a key names another functional. The film is modelled by 6 periodic cells, with no surface, which were chosen from 8 for a low energy and a wide gap. First the learned potential PET-MAD-S 1.6 quenched them from the melt at about 60 K/ps, with springs to keep hot anions from pairing. r²SCAN then aged each by keeping whichever of over 100 local disturbances lowered it, and r²SCAN+rVV10 relaxed it to zero stress. Plain r²SCAN then relaxed its atoms once more. Each site is a random Sn atom of a cell. The film only relaxes about the defect, and isn't melted or annealed with it, so an impurity that was there during growth may be bonded otherwise. Our plane-wave PAW DFT code relaxed each charge at fixed volume and spin, first in r²SCAN (500 eV) from distorted starts and from the neighbouring charges' structures, and then in HSE06 (450 eV) from the best of those, at the k-point (¼, ¼, ¼), with Γ too for the band edges. Spin–orbit coupling and zero-point motion are left out. Charged cells have Kumagai and Oba's correction, and vertical levels that of Gake et al., both in our own code, with the film's dielectric constants from perturbation theory in r²SCAN, at Γ in one to three of its cells.", "known_error": "In our tests, mostly on vacancies, H and main-group guests in oxides and nitrides, a site's thermodynamic level in HSE06 moved by 0.05 eV in VASP at the same structures (root mean square), by 0.2 in a cell four times as large, and by 0.2 with 60% more starts, which moved a mean of six sites by 0.1. Most hardly moved, and a few by 1 eV or more. Those starts moved HSE06's vertical levels by 0.4 eV, and formation energies in both HSE06 and r²SCAN by 0.2, apart from two sites in Si₃N₄. Where we compared them, HSE06's gaps of such cells lay from about 1.5 eV under measured ones (SiO₂ and AlN) to about 1 over (Nb₂O₅), so whether a level near an edge is in a real film's gap isn't settled.", "check_against_measurements": "In HSE06, eleven vertical levels in amorphous oxides were 0.9 eV from measured absorption, photoemission and detrapping energies (root mean square), which misses our bar of 0.6, though an absorption also has the attraction that these leave out. The error in a change was 1.2 eV, against 2.1 for predicting none. HSE06's thermodynamic levels in two silicate glasses failed against redox potentials in melts: under 80% of pairs were in order, and changes were worse than predicting none. A melt compensates each charge and these cells don't, and the errors follow the defect's charge, by about 1 eV for each unit.", "definitions": "A level is the Fermi level at which two relaxed charges are equal in energy, whatever barrier lies between them. A vertical level keeps the atoms of its first charge, and has no attraction between electron and hole. Each method's edges are its own highest filled and lowest empty levels of the same cell with nothing added. They can be tail states, and they and the film's own traps can lie on the miscoordinated atoms that a fast quench leaves. U is the level at which a charge gains an electron less that at which it loses one. It is given only at sites where every carrier is on or beside the defect, and the spin on the Mn changes in both steps with no bond between anions made or broken, so its mean needn't be the difference of the mean levels. A carrier counts as spread if under about half of it lies in a sphere of 15 atoms' volume. So small a cell can't hold a shallow, hydrogen-like state. A state with no unpaired electron is spin-restricted. Each method has its own state of each charge, which is the lowest that it found, except that one with a spread carrier has to be 0.7 eV lower to count, and one with a carrier trapped elsewhere 0.5 eV. Charges that weren't tried can be lower, as the film itself can trap further carriers. A bond is any contact within 0.45 Å of the covalent radii's sum that no third atom bridges at over 80°. Formation energies have the Fermi level at the method's own valence edge, and exchange atoms with δ-Mn and grey Sn. They leave out what the glass itself gained, where undoing the defect shows a gain. If the Mn held all the change, its formal valence would be the charge plus 4. An atom's spin or share is that in its Voronoi cell.", "charges_tried": ["+1", "0", "−1", "−2"], "site": "2 of 6", "place_angstrom": [8.89, 1.33, 7.81], "bonds_of_the_Sn_that_was_there_in_r2scan": "O at 2.08, O at 2.09, O at 2.09, O at 2.11, O at 2.20, O at 2.26, O at 2.37 Å", "the_host_cells_atoms_by_number_of_bonds_in_r2scan": {"O": {"2": 4, "3": 56, "4": 10}, "Sn": {"5": 3, "6": 23, "7": 9}}, "structure_before_relaxing_made_from_the_r2scan_host": {"lattice_angstrom": [[10.684, 0.079, 0.091], [0.08, 10.885, -0.534], [0.09, -0.547, 10.943]], "positions_angstrom": {"O1": [8.54, 5.95, 9.54], "O2": [9.64, 9.65, 10.54], "O3": [2.0, 9.59, 6.61], "O4": [3.53, 5.63, 8.74], "O5": [5.87, 1.41, 10.62], "O6": [6.85, 0.11, 1.26], "O7": [3.87, 0.98, 1.04], "O8": [8.91, 6.04, 1.43], "O9": [4.25, 3.49, 10.02], "O10": [4.95, 7.93, 4.09], "O11": [1.84, 1.67, 6.07], "O12": [7.99, 8.51, 0.15], "O13": [8.83, 10.23, 6.67], "O14": [2.06, 0.23, 3.37], "O15": [10.3, 2.63, 3.07], "O16": [9.16, 7.64, 7.23], "O17": [1.13, 5.46, -0.35], "O18": [10.37, 3.08, 8.44], "O19": [6.33, 6.54, 7.89], "O20": [7.32, 1.77, 6.34], "O21": [7.61, 7.57, 5.33], "O22": [5.47, 6.43, 10.62], "O23": [8.42, 0.75, 9.79], "O24": [5.09, 8.65, 7.17], "O25": [8.56, 5.65, 3.9], "O26": [0.25, 7.4, 5.25], "O27": [2.28, 2.73, 3.47], "O28": [2.45, 8.67, 4.12], "O29": [8.01, 2.98, 4.08], "O30": [2.71, 10.86, 9.08], "O31": [10.23, 0.19, 2.75], "O32": [5.16, 9.18, 9.87], "O33": [7.83, -0.03, 3.62], "O34": [2.99, 7.88, 9.74], "O35": [8.17, 4.74, 6.55], "O36": [3.17, 7.04, 6.53], "O37": [9.96, 8.47, 2.33], "O38": [4.56, 3.54, 1.83], "O39": [2.04, 3.08, 0.85], "O40": [3.33, 5.92, 1.43], "O41": [6.21, 5.95, 1.94], "O42": [7.56, 8.81, 8.74], "O43": [4.84, 2.38, 5.44], "O44": [2.49, 4.12, 6.51], "O45": [5.7, 3.92, 7.39], "O46": [1.6, 10.46, 0.39], "O47": [0.34, 8.66, 8.39], "O48": [0.48, 5.07, 2.32], "O49": [5.03, 0.73, 3.43], "O50": [10.56, 10.27, 4.71], "O51": [9.55, 3.29, 11.33], "O52": [2.69, 5.81, 3.93], "O53": [1.7, 7.96, 1.78], "O54": [6.39, -0.06, 8.2], "O55": [0.21, 0.35, 8.24], "O56": [5.79, 5.1, 4.61], "O57": [9.85, 1.99, 6.09], "O58": [2.15, 2.53, 8.98], "O59": [0.2, 1.68, 0.08], "O60": [10.86, 7.25, 10.48], "O61": [7.4, 2.97, 1.64], "O62": [6.3, 10.06, 5.16], "O63": [7.15, 8.34, 2.58], "O64": [0.75, 5.83, 7.62], "O65": [4.14, 1.62, 8.04], "O66": [10.81, 4.8, 5.43], "O67": [3.81, -0.05, 5.98], "O68": [7.86, 2.95, 8.66], "O69": [4.33, 9.07, 1.82], "O70": [6.73, 4.84, -0.43], "Sn71": [3.39, 7.47, 2.79], "Sn72": [6.72, -0.47, 10.16], "Sn73": [9.26, 6.26, 5.73], "Sn74": [3.28, 1.38, 4.55], "Sn75": [2.43, 4.4, 2.45], "Sn76": [11.27, 3.11, 10.31], "Sn77": [6.7, 6.65, 3.78], "Sn78": [5.98, 9.79, 3.19], "Sn79": [-0.05, 9.17, 6.4], "Sn80": [3.5, 9.87, 0.16], "Sn81": [9.11, 4.2, 2.53], "Sn82": [7.84, 2.51, 10.61], "Sn83": [1.68, 6.39, 9.24], "Sn84": [3.55, 2.18, -0.57], "Sn85": [7.34, 6.72, 0.41], "Sn86": [6.68, 3.61, 5.5], "Sn87": [8.7, 9.86, 1.45], "Sn88": [0.61, 3.25, 6.6], "Sn89": [1.08, 1.45, 1.98], "Sn90": [4.81, 7.34, 8.83], "Sn91": [10.78, 6.82, 1.3], "Sn92": [2.24, 0.61, 7.71], "Sn93": [4.94, 5.12, 0.56], "Sn94": [7.27, 4.88, 8.37], "Sn95": [0.85, 9.46, 3.05], "Sn96": [3.68, 8.76, 5.74], "Sn97": [0.62, 10.27, 9.58], "Sn98": [3.81, 3.76, 8.0], "Sn99": [5.7, 1.81, 1.82], "Sn100": [1.74, 5.98, 5.78], "Sn101": [5.56, 0.88, 6.69], "Sn102": [9.27, 7.87, 9.33], "Sn103": [7.16, 8.94, 6.75], "Sn104": [9.19, 1.29, 4.32], "Mn105": [8.89, 1.33, 7.81]}}, "gap_in_hse06_ev": 2.18, "gap_in_r2scan_ev": 1.09, "levels": [{"charges": "+1/0", "above_valence_edge_in_hse06_ev": 1.1, "below_conduction_edge_in_hse06_ev": 1.08, "above_valence_edge_in_r2scan_ev": 0.49, "notes_on_hse06": ["Here the spin changes on the atoms beside the Mn, and hardly on the Mn itself."]}, {"charges": "0/−1", "above_valence_edge_in_hse06_ev": 1.71, "below_conduction_edge_in_hse06_ev": 0.47, "above_valence_edge_in_r2scan_ev": 1.44}, {"charges": "−1/−2", "above_valence_edge_in_hse06_ev": 2.76, "below_conduction_edge_in_hse06_ev": -0.59, "above_valence_edge_in_r2scan_ev": 2.34, "notes_on_hse06": ["Here it lies above the conduction edge, so charge −2 is at best metastable."]}], "vertical_levels": [{"from_charge": "+1", "to_charge": "0", "above_valence_edge_in_hse06_ev": 2.62, "below_conduction_edge_in_hse06_ev": -0.45, "notes_on_hse06": ["Here it lies within the conduction band."]}, {"from_charge": "0", "to_charge": "+1", "above_valence_edge_in_hse06_ev": -0.05, "below_conduction_edge_in_hse06_ev": 2.23, "notes_on_hse06": ["Here it lies within the valence band."]}, {"from_charge": "−2", "to_charge": "−1", "above_valence_edge_in_hse06_ev": 1.39, "below_conduction_edge_in_hse06_ev": 0.79}], "u_by_charge_in_hse06_ev": {"−1": 1.06}, "states_in_hse06": [{"charge": "+1", "unpaired_electrons": 4, "carriers": "on or beside the defect", "lowest_of_the_charges_tried_at_fermi_levels": "below 1.10 eV", "formation_energy_in_r2scan_ev": -0.33, "correction_included_in_hse06_ev": -0.03, "bonds_of_the_added_Mn": "O at 1.83, O at 1.86, O at 1.86, O at 1.90, O at 1.94, O at 2.05 Å", "atoms_with_most_spin": [{"atom": "Mn105", "spin": 2.87}, {"atom": "O13", "spin": 0.7, "from_the_added_atom_angstrom": 1.9, "bonds": "Mn at 1.86, Sn at 2.13 Å"}, {"atom": "O54", "spin": 0.33, "from_the_added_atom_angstrom": 1.8, "bonds": "Mn at 1.83, Sn at 2.07 Å"}], "other_minima": [{"uncorrected_energy_over_this_in_hse06_ev": -0.06, "unpaired_electrons": 2, "carriers": "some trapped elsewhere in the film"}], "unpaired_electrons_tried_in_either_method": [0, 2, 4], "starts": {"HSE06": 2, "r²SCAN": 17}, "largest_force_ev_per_angstrom": 0.032, "relaxed_positions_of_atoms_that_moved_over_0.15_angstrom": {"O2": [9.06, 10.29, 10.99], "O3": [2.2, 9.36, 6.98], "O5": [6.35, 1.22, 10.83], "O6": [6.6, -0.04, 1.8], "O7": [4.04, 1.09, 1.22], "O8": [8.99, 6.22, 1.4], "O9": [4.61, 3.39, 10.01], "O10": [4.96, 7.9, 3.94], "O11": [1.76, 1.57, 6.22], "O13": [8.39, 10.41, 6.51], "O14": [1.91, 0.12, 3.55], "O15": [9.92, 2.69, 3.29], "O17": [1.2, 5.69, -0.29], "O18": [10.6, 3.76, 8.57], "O19": [6.45, 6.69, 7.92], "O20": [7.15, 1.83, 6.2], "O23": [8.81, 0.89, 9.49], "O24": [5.12, 8.76, 7.31], "O25": [8.48, 5.43, 3.81], "O26": [0.29, 7.1, 5.09], "O27": [2.11, 2.63, 3.35], "O28": [2.46, 8.58, 4.24], "O29": [7.05, 2.63, 3.87], "O30": [3.24, 10.91, 9.26], "O31": [10.1, 0.16, 3.2], "O32": [5.34, 9.16, 10.05], "O33": [7.75, -0.14, 4.0], "O34": [3.09, 7.99, 9.8], "O35": [7.97, 4.72, 6.39], "O36": [3.44, 6.84, 6.29], "O37": [9.95, 8.47, 2.48], "O39": [2.17, 3.33, 0.74], "O41": [6.4, 5.92, 1.84], "O42": [7.67, 8.98, 8.68], "O43": [4.59, 2.44, 5.5], "O44": [2.36, 4.12, 6.73], "O45": [5.6, 4.08, 7.36], "O46": [1.43, 10.72, 0.31], "O47": [-0.17, 9.15, 8.53], "O49": [4.87, 0.75, 3.66], "O50": [10.63, 9.89, 5.25], "O51": [9.59, 3.57, 11.1], "O54": [6.68, 0.37, 8.18], "O55": [0.65, 0.81, 8.65], "O56": [5.61, 5.23, 4.48], "O57": [9.57, 1.9, 6.3], "O58": [2.35, 2.66, 9.14], "O59": [0.08, 2.0, 0.5], "O60": [10.86, 7.44, 10.44], "O61": [7.64, 3.1, 1.55], "O62": [6.03, 9.87, 5.2], "O64": [1.01, 6.76, 7.56], "O66": [10.79, 4.69, 5.7], "O67": [3.64, -0.1, 6.08], "O68": [7.85, 2.91, 8.5], "O69": [4.16, 9.16, 1.77], "O70": [6.85, 4.86, -0.54], "Sn72": [6.98, -0.69, 10.67], "Sn73": [9.26, 6.09, 5.58], "Sn74": [3.1, 1.35, 4.62], "Sn76": [11.42, 3.29, 10.32], "Sn78": [5.78, 9.8, 3.06], "Sn79": [0.33, 8.57, 6.63], "Sn80": [3.43, 10.16, 0.05], "Sn81": [9.2, 4.3, 2.25], "Sn82": [7.97, 2.5, 10.48], "Sn83": [1.8, 6.54, 9.33], "Sn84": [3.61, 2.3, -0.31], "Sn85": [7.43, 6.75, 0.3], "Sn86": [6.27, 3.7, 5.43], "Sn87": [8.6, 9.8, 1.82], "Sn88": [0.48, 3.0, 6.77], "Sn89": [0.8, 1.31, 2.26], "Sn90": [4.91, 7.41, 8.95], "Sn92": [2.43, 0.47, 7.91], "Sn95": [0.75, 9.38, 3.41], "Sn97": [-0.03, 10.77, 9.7], "Sn99": [5.92, 1.94, 2.16], "Sn100": [1.84, 5.83, 5.76], "Sn101": [5.44, 0.81, 6.58], "Sn103": [7.13, 8.71, 6.73], "Sn104": [8.7, 1.51, 4.49], "Mn105": [8.19, 1.27, 7.69]}}, {"charge": "0", "unpaired_electrons": 3, "carriers": "on or beside the defect", "lowest_of_the_charges_tried_at_fermi_levels": "above 1.10 eV and below 1.71 eV", "formation_energy_in_r2scan_ev": 0.16, "bonds_of_the_added_Mn": "O at 1.79, O at 1.84, O at 1.91, O at 1.96, O at 1.96, O at 2.20 Å", "atoms_with_most_spin": [{"atom": "Mn105", "spin": 2.98}], "unpaired_electrons_tried_in_either_method": [1, 3], "starts": {"HSE06": 2, "r²SCAN": 13}, "largest_force_ev_per_angstrom": 0.026, "relaxed_positions_of_atoms_that_moved_over_0.15_angstrom": {"O2": [9.07, 10.26, 10.98], "O3": [2.18, 9.34, 6.98], "O5": [6.29, 1.26, 10.84], "O6": [6.59, -0.04, 1.73], "O7": [4.0, 1.09, 1.18], "O8": [8.98, 6.2, 1.38], "O9": [4.57, 3.4, 10.0], "O10": [4.97, 7.9, 3.91], "O11": [1.74, 1.57, 6.19], "O13": [8.58, 10.38, 6.45], "O14": [1.93, 0.11, 3.48], "O15": [9.92, 2.68, 3.25], "O16": [9.23, 7.54, 7.12], "O17": [1.19, 5.68, -0.32], "O18": [10.59, 3.76, 8.53], "O20": [7.13, 1.76, 6.19], "O23": [8.68, 0.75, 9.52], "O25": [8.47, 5.45, 3.8], "O26": [0.27, 7.11, 5.06], "O27": [2.08, 2.63, 3.35], "O29": [7.07, 2.61, 3.86], "O30": [3.2, 10.91, 9.22], "O31": [10.11, 0.15, 3.17], "O32": [5.34, 9.18, 10.0], "O33": [7.75, -0.16, 3.93], "O34": [3.1, 7.98, 9.77], "O35": [7.96, 4.7, 6.37], "O36": [3.43, 6.82, 6.25], "O39": [2.14, 3.31, 0.74], "O41": [6.4, 5.9, 1.86], "O42": [7.64, 8.92, 8.64], "O43": [4.57, 2.43, 5.46], "O44": [2.33, 4.12, 6.7], "O46": [1.42, 10.69, 0.27], "O47": [-0.18, 9.12, 8.51], "O49": [4.86, 0.75, 3.6], "O50": [10.77, 9.92, 5.18], "O51": [9.57, 3.55, 11.09], "O54": [6.53, 0.32, 8.2], "O55": [0.58, 0.79, 8.64], "O56": [5.62, 5.22, 4.49], "O57": [9.57, 1.91, 6.24], "O58": [2.31, 2.66, 9.14], "O59": [0.06, 1.98, 0.45], "O60": [10.86, 7.43, 10.41], "O61": [7.64, 3.09, 1.54], "O62": [6.01, 9.94, 5.14], "O64": [1.02, 6.76, 7.52], "O66": [10.77, 4.71, 5.67], "O67": [3.62, -0.11, 6.06], "O68": [7.86, 2.86, 8.51], "O69": [4.16, 9.15, 1.73], "Sn72": [6.99, -0.62, 10.54], "Sn73": [9.23, 6.1, 5.59], "Sn74": [3.08, 1.33, 4.59], "Sn76": [11.39, 3.28, 10.3], "Sn78": [5.78, 9.81, 3.0], "Sn79": [0.29, 8.6, 6.58], "Sn80": [3.43, 10.16, 0.01], "Sn81": [9.18, 4.3, 2.25], "Sn82": [7.95, 2.48, 10.47], "Sn83": [1.8, 6.54, 9.3], "Sn84": [3.57, 2.3, -0.36], "Sn85": [7.42, 6.73, 0.28], "Sn86": [6.28, 3.68, 5.42], "Sn87": [8.59, 9.78, 1.76], "Sn88": [0.44, 3.0, 6.72], "Sn89": [0.79, 1.32, 2.22], "Sn90": [4.94, 7.4, 8.94], "Sn92": [2.36, 0.46, 7.87], "Sn95": [0.78, 9.37, 3.34], "Sn97": [-0.04, 10.71, 9.7], "Sn99": [5.91, 1.93, 2.13], "Sn100": [1.82, 5.85, 5.74], "Sn101": [5.38, 0.84, 6.6], "Sn102": [9.22, 7.75, 9.18], "Sn104": [8.71, 1.47, 4.48], "Mn105": [8.12, 1.1, 7.68]}}, {"charge": "−1", "unpaired_electrons": 4, "carriers": "on or beside the defect", "lowest_of_the_charges_tried_at_fermi_levels": "above 1.71 eV", "formation_energy_in_r2scan_ev": 1.6, "correction_included_in_hse06_ev": 0.2, "bonds_of_the_added_Mn": "O at 1.92, O at 1.92, O at 2.00, O at 2.08, O at 2.22, O at 2.44 Å", "atoms_with_most_spin": [{"atom": "Mn105", "spin": 3.81}], "unpaired_electrons_tried_in_either_method": [0, 2, 4], "starts": {"HSE06": 1, "r²SCAN": 16}, "largest_force_ev_per_angstrom": 0.038, "relaxed_positions_of_atoms_that_moved_over_0.15_angstrom": {"O18": [10.53, 3.46, 8.5], "O20": [7.23, 1.79, 6.21], "O30": [2.85, 10.87, 9.17], "O36": [3.27, 6.97, 6.44], "O55": [0.35, 0.42, 8.34], "O64": [0.79, 6.12, 7.65], "Sn88": [0.52, 3.13, 6.61], "Mn105": [8.47, 1.2, 7.78]}}, {"charge": "−2", "unpaired_electrons": 5, "carriers": "on or beside the defect", "formation_energy_in_r2scan_ev": 3.94, "correction_included_in_hse06_ev": 0.65, "bonds_of_the_added_Mn": "O at 2.11, O at 2.13, O at 2.19, O at 2.26, O at 2.32, O at 2.47 Å", "atoms_with_most_spin": [{"atom": "Mn105", "spin": 4.66}], "other_minima": [{"uncorrected_energy_over_this_in_hse06_ev": 0.64, "unpaired_electrons": 3, "carriers": "some away from the defect"}], "unpaired_electrons_tried_in_either_method": [1, 3, 5], "starts": {"HSE06": 2, "r²SCAN": 12}, "largest_force_ev_per_angstrom": 0.02, "relaxed_positions_of_atoms_that_moved_over_0.15_angstrom": {"O13": [8.87, 10.08, 6.61], "O18": [10.49, 3.36, 8.46], "O20": [7.23, 1.82, 6.1], "O29": [7.97, 3.12, 3.98], "O36": [3.29, 6.96, 6.41], "O50": [10.71, 10.21, 4.78], "O64": [0.83, 6.05, 7.65], "Sn104": [9.08, 1.44, 4.28], "Mn105": [8.76, 1.22, 7.73]}}]}